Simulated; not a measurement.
{"title": "The resistivity that dilute F adds to ZrSi2", "method": "Plane-wave PAW DFT in our DFT code, at 570 eV with a Fermi–Dirac smearing of 0.1 eV. In a small cell of 72 sites, r²SCAN relaxed each defect from one or more shaken starts with no symmetry, and the lowest end was searched for lower electronic and magnetic states in each functional but LAK, which is run without spin, and only where r²SCAN finds no moment. A moment that gains under 0.01 eV is dropped. That form, and up to two within 0.2 eV of it, were then relaxed with their symmetry held in a large cell of 216 sites at the crystal's own lattice, which chose between them. The resistivity is that of a lone defect in the infinite metal, to all orders in the large cell's self-consistent potential (on 3×3×3 k-points), and is averaged over its equivalent sites and orientations. One at.% is one defect for each 100 of the crystal's atoms. At the Si site 4c (number 2), a separate search in that small cell began with the guest in holes beside the empty site, or in the place of an unlike neighbour that had moved onto it. A few of its lowest new ends were further starts, and were ranked in the large cell too. One is taken if it's lower by about 0.02 eV or more. PBEsol, RPBE and LAK take the same structure, scaled to their own volume of the crystal. It's the cold, dilute limit, with no phonons, clusters or Kondo effect, and with no spin–orbit coupling unless that is named.", "our tests": "In our r²SCAN tests on about ten symmetric defects in six good metals, a denser mesh or a smearing of 0.04 eV changed the resistivity by at most 2%, and a cell of half the size by at most 4% (or 5% for one very weak scatterer). On 28 impurities' places, about twice as many fresh starts of the same kinds found nothing lower by more than about 0.01 eV, but other kinds of start often did. The functionals' spread is no bound on the error. Every guest between the sites also had a separate search, which began with it in a host atom's place. That found a lower form for about one in twelve, all in compounds, and their records give that form or tell of it. About half of all the guests between the sites also had a wider search in VASP, which led to a form lower than ours for about 4% of them, so some of the rest probably have one too. Where H, B, C, N, O, F, P, S, Cl or Ar stands for a host atom, it was also searched from farther off that site. That found a lower form or pair at about one site in five, as their records say. Other guests had that search only in a few roomy hosts. About 600 of the searched sites also had a wider search in VASP, which led to a still lower form or pair at about 4% of them, so some of the rest probably have one too.", "lab check": "This method passed its lab check on elemental metals. The main method differed from the measured residual resistivities of 67 solutes and vacancies, in 12 elemental metals, by 30% on average, where our limit for passing is 35%. The 6 vacancies were off by a factor of 1.6 on average (5 too high), and the 12 solutes in cobalt by a factor of 1.6 on average (11 too low). The worst was a magnetic solute, too low by a factor of 4.9 in r²SCAN, but within a quarter in three other functionals. The main method differed from 6 less certain values, among them Ru's only two, by a factor of 2.3 on average. We found no measurement for Rh, Ir or a compound.", "host": {"formula": "ZrSi2", "structure": "C49", "space group": "Cmcm (63)", "a, b and c in r²SCAN, Å": [3.689, 14.871, 3.665]}, "defects": [{"defect": "F between the sites", "the added resistivity in the dilute limit, in µΩ·cm per at.%, as a mean over directions": {"r²SCAN": 29.4, "PBEsol": 26.3, "RPBE": 28.8, "LAK": 31.5}, "the methods' range, as % of their mean": 18, "that resistivity along each axis, in r²SCAN": {"a": 19.5, "b": 54.5, "c": 14.2}, "that resistivity from the small cell, in r²SCAN": {"relaxed": 29.7}, "the relaxed defect, in r²SCAN": {"nearest atoms' distances from it, Å (and those of their sites in the perfect crystal)": ["1 Si at 1.71 (1.14)"], "largest move of a host atom, Å": 0.68, "swelling of the crystal at a fixed number of sites, Å³, from the stress": 15.1, "Bader charge, e": -0.97, "host atoms' median Bader charges, e": {"Zr": 1.43}}, "search": {"starts": 7, "of which ended in this form": 2, "next lowest ends, in r²SCAN": [{"eV higher, in the small cell": 0.21, "nearest atoms": {"Si": 1}, "shortest distance, Å": 1.69}, {"eV higher, in the small cell": 0.7, "nearest atoms": {"Si": 1}, "shortest distance, Å": 1.69}, {"eV higher, in the small cell": 0.87, "nearest atoms": {"Si": 1}, "shortest distance, Å": 1.72}]}, "doubts": ["Some of these results are doubtful; see the notes after them."], "notes_on_the_results": {"doubts": ["A host atom has moved 0.68 Å from its site, so the name says only how the defect began, and the method is less reliable for it."]}}, {"defect": "F begun on the Zr site, with a host atom displaced", "the added resistivity in the dilute limit, in µΩ·cm per at.%, as a mean over directions": {"r²SCAN": 53.6, "PBEsol": 51.4, "RPBE": 50.0, "LAK": 54.4}, "the methods' range, as % of their mean": 8, "that resistivity along each axis, in r²SCAN": {"a": 41.3, "b": 87.2, "c": 32.5}, "that resistivity from the small cell, in r²SCAN": {"relaxed": 61.7, "with the host's atoms left on their sites": 71.2}, "the relaxed defect, in r²SCAN": {"nearest atoms' distances from it, Å (and those of their sites in the perfect crystal)": ["1 Si at 1.66 (2.64)"], "largest move of a host atom, Å": 1.06, "distance from the site's middle, Å": 0.11, "swelling of the crystal at a fixed number of sites, Å³, from the stress": -1.6, "Bader charge, e": -0.97, "host atoms' median Bader charges, e": {"Zr": 1.44}}, "search": {"starts": 7, "of which ended in this form": 5, "next lowest ends, in r²SCAN": [{"eV higher, in the large cell": 0.2, "nearest atoms": {"Si": 1}, "shortest distance, Å": 1.68}, {"eV higher, in the small cell": 0.58, "nearest atoms": {"Si": 1}, "shortest distance, Å": 1.67}]}, "doubts": ["Some of these results are doubtful; see the notes after them."], "notes_on_the_results": {"doubts": ["The small cell's value is 15% higher, so the large one's may not have converged.", "A host atom has moved 1.06 Å from its site, so the name says only how the defect began, and the method is less reliable for it."]}}, {"defect": "F bound to a vacancy on the Si site 4c (number 1)", "the added resistivity in the dilute limit, in µΩ·cm per at.%, as a mean over directions": {"r²SCAN": 45.6, "PBEsol": 44.8, "RPBE": 43.6, "LAK": 45.5}, "the methods' range, as % of their mean": 4, "that resistivity along each axis, in r²SCAN": {"a": 35.5, "b": 70.5, "c": 30.9}, "that resistivity from the small cell, in r²SCAN": {"relaxed": 47.4, "with the host's atoms left on their sites": 49.4}, "the relaxed defect, in r²SCAN": {"nearest atoms' distances from it, Å (and those of their sites in the perfect crystal)": ["2 Zr at 2.23 (2.31)"], "largest move of a host atom, Å": 0.1, "distance from the site's middle, Å": 0.75, "swelling of the crystal at a fixed number of sites, Å³, from the stress": -0.1, "Bader charge, e": -0.85, "host atoms' median Bader charges, e": {"Zr": 1.44}}, "search": {"starts": 6, "of which ended in this form": 3, "next lowest ends, in r²SCAN": [{"eV higher, in the large cell": 0.03, "nearest atoms": {"Zr": 2, "Si": 1}, "shortest distance, Å": 2.27}]}, "doubts": ["Some of these results are doubtful; see the notes after them."], "notes_on_the_results": {"doubts": ["Another form lies within 0.04 eV, and may be the real one."]}}, {"defect": "F bound to a vacancy on the Si site 4c (number 2)", "the added resistivity in the dilute limit, in µΩ·cm per at.%, as a mean over directions": {"r²SCAN": 36.9, "PBEsol": 33.7, "RPBE": 35.5, "LAK": 39.2}, "the methods' range, as % of their mean": 15, "that resistivity along each axis, in r²SCAN": {"a": 23.5, "b": 73.9, "c": 13.5}, "that resistivity from the small cell, in r²SCAN": {"relaxed": 40.4, "with the host's atoms left on their sites": 37.7}, "the relaxed defect, in r²SCAN": {"nearest atoms' distances from it, Å (and those of their sites in the perfect crystal)": ["2 Zr at 2.20 (2.21)"], "largest move of a host atom, Å": 0.12, "distance from the site's middle, Å": 0.93, "swelling of the crystal at a fixed number of sites, Å³, from the stress": 4.7, "Bader charge, e": -0.83, "host atoms' median Bader charges, e": {"Zr": 1.44}}, "search": {"starts": 7, "of which ended in this form": 1, "next lowest ends, in r²SCAN": [{"eV higher, in the large cell": 0.06, "nearest atoms": {"Zr": 2}, "shortest distance, Å": 2.2}, {"eV higher, in the small cell": 0.42, "nearest atoms": {"Si": 1}, "shortest distance, Å": 1.81}]}}], "where it sits": {"about": "Each place's energy over the lowest one's, in eV, with any host atom that it replaces returned to the crystal. Vibrations are left out, and this doesn't say how much dissolves. The energies depend on the host's chemical potentials, and are given at the two outer bounds, where one of its own point defects costs nothing. A compound that forms a second phase first can stop an eV or more short of either. A functional is left out if those defects lack it, or if in it they would form by themselves. A place that is lowest at both bounds is lowest at any composition, and otherwise these don't settle it.", "at the bound that is rich in Zr": {"between the sites": {"r²SCAN": 1.8, "PBEsol": 1.96, "RPBE": 1.84}, "begun on the Zr site, with a host atom displaced": {"r²SCAN": 3.7, "PBEsol": 4.13, "RPBE": 3.46}, "bound to a vacancy on the Si site 4c (number 1)": {"r²SCAN": 0.0, "PBEsol": 0.0, "RPBE": 0.0}, "bound to a vacancy on the Si site 4c (number 2)": {"r²SCAN": 0.05, "PBEsol": 0.09, "RPBE": 0.02}}, "at the bound that is rich in Si": {"between the sites": {"r²SCAN": 1.24, "PBEsol": 1.48, "RPBE": 1.33}, "begun on the Zr site, with a host atom displaced": {"r²SCAN": 0.0, "PBEsol": 0.0, "RPBE": 0.0}, "bound to a vacancy on the Si site 4c (number 1)": {"r²SCAN": 1.0, "PBEsol": 1.34, "RPBE": 0.97}, "bound to a vacancy on the Si site 4c (number 2)": {"r²SCAN": 1.05, "PBEsol": 1.44, "RPBE": 1.0}}, "halfway between those": {"between the sites": {"r²SCAN": 1.02, "PBEsol": 1.05, "RPBE": 1.1}, "begun on the Zr site, with a host atom displaced": {"r²SCAN": 1.35, "PBEsol": 1.39, "RPBE": 1.24}, "bound to a vacancy on the Si site 4c (number 1)": {"r²SCAN": 0.0, "PBEsol": 0.0, "RPBE": 0.0}, "bound to a vacancy on the Si site 4c (number 2)": {"r²SCAN": 0.05, "PBEsol": 0.09, "RPBE": 0.02}}}, "series": ["The resistivity of F between the sites in conductors for wiring", "The resistivity of foreign atoms between the sites of ZrSi2", "The resistivity of F in place of an atom in conductors for wiring", "The resistivity of foreign atoms on the Zr site of ZrSi2", "The resistivity of foreign atoms on the Si site 4c (number 1) of ZrSi2", "The resistivity of foreign atoms on the Si site 4c (number 2) of ZrSi2"], "structures, in r²SCAN": {"crystal": {"primitive vectors, Å": [[0.0, 0.0, -3.6654], [-3.6887, 0.0, 0.0], [-1.8443, 7.4354, 0.0]], "atoms, Å": ["Zr -3.6887 1.575 -0.9164", "Zr -1.8443 5.8604 -2.7491", "Si -1.8443 0.7683 -2.7491", "Si -3.6887 6.6671 -0.9164", "Si -1.8443 3.7137 -0.9164", "Si -3.6887 3.7217 -2.7491"], "supercell, in primitive vectors": [[-3, 3, 0], [3, 3, 0], [-3, 1, -2]]}, "F between the sites": {"place in the crystal, Å": [-1.748, 2.574, -0.916], "nearest atoms, from there": ["F 0 0 0", "Si -0.592 1.599 0", "Zr 1.906 -1.067 0", "Zr -2.059 -1.005 0", "Si -0.09 -1.908 -1.857", "Si -0.09 -1.908 1.857", "Si 1.832 1.182 -1.885", "Si 1.832 1.182 1.885", "Si -2.032 1.166 -1.891", "Si -2.032 1.166 1.891", "Si -0.091 -3.355 0", "Si 3.568 1.149 0", "Zr -0.082 3.323 -1.872", "Zr -0.082 3.323 1.872", "Si -0.103 1.141 -3.664", "Si -0.103 1.141 3.664", "Si -3.87 1.151 0", "Zr 1.75 -1.005 -3.653", "Zr 1.75 -1.005 3.653", "Zr -1.938 -1 -3.653", "Zr -1.938 -1 3.653", "Si 1.763 4.102 0", "Si 3.631 -1.836 -1.843", "Si 3.631 -1.836 1.843", "Si -1.942 4.119 0", "Si -3.808 -1.823 1.836", "Si -3.808 -1.823 -1.836"]}, "F begun on the Zr site, with a host atom displaced": {"place in the crystal, Å": [-3.689, 1.575, -0.916], "nearest atoms, from there": ["F 0.031 -0.09 0.048", "Si 1.172 -0.224 1.252", "Si -1.741 -0.747 -1.777", "Si -1.778 -0.79 1.8", "Si 1.772 -0.819 -1.808", "Si 0 2.103 -1.801", "Si -1.814 2.104 0.004", "Si 1.845 2.127 0.026", "Si 0.014 2.156 1.841", "Si 1.867 -2.256 0.079", "Si -1.845 -2.314 -0.007", "Zr 0.012 -3.148 -1.838", "Zr -0.015 -3.158 1.841", "Zr 0 0.01 3.674", "Zr 3.675 -0.003 -0.006", "Zr 0.007 -0.004 -3.683", "Zr -3.688 -0.008 0.002", "Si 1.859 -2.148 3.526", "Si -1.836 2.139 -3.666", "Si 1.84 2.139 -3.665", "Si -1.842 2.139 3.675", "Si -3.685 2.147 -1.823", "Si -3.688 2.149 1.827", "Si 3.693 2.14 -1.826", "Si 1.851 2.151 3.689", "Si 3.7 2.15 1.834", "Si -1.858 -2.299 -3.635"]}, "F bound to a vacancy on the Si site 4c (number 1)": {"place in the crystal, Å": [-1.844, 0.768, -2.749], "nearest atoms, from there": ["F -0.454 0.596 0", "Si 0.02 -1.501 1.808", "Si 0.02 -1.501 -1.808", "Zr -1.793 0.844 -1.764", "Zr -1.793 0.844 1.764", "Zr 1.842 0.806 -1.863", "Zr 1.842 0.806 1.863", "Zr 1.845 -2.347 0", "Zr -1.856 -2.385 0", "Si 1.823 2.939 0", "Si 0.014 2.98 -1.84", "Si 0.014 2.98 1.84", "Si -1.882 3.051 0", "Si 3.623 -0.013 0", "Si 0.001 -0.052 -3.642", "Si 0.001 -0.052 3.642", "Si -3.674 -0.02 0", "Si -3.678 -1.556 1.83", "Si -3.678 -1.556 -1.83", "Si 3.684 -1.543 1.842", "Si 3.684 -1.543 -1.842", "Si 0.003 -4.487 0", "Zr -1.826 -2.351 -3.665", "Zr -1.826 -2.351 3.665", "Zr 1.836 -2.351 3.679", "Zr 1.836 -2.351 -3.679"]}, "F bound to a vacancy on the Si site 4c (number 2)": {"place of the site that lost its atom, Å": [-1.844, 3.714, -0.916], "nearest atoms, from there": ["F 0 -0.93 0", "Si -1.911 0.047 -1.893", "Si 1.911 0.047 -1.893", "Si 1.911 0.047 1.893", "Si -1.911 0.047 1.893", "Zr -1.859 -2.098 0", "Zr 1.859 -2.098 0", "Zr 0 2.158 -1.897", "Zr 0 2.158 1.897", "Si -1.809 2.839 0", "Si 1.809 2.839 0", "Si 0 -3.004 -1.867", "Si 0 -3.004 1.867", "Si 0 -0.007 -3.637", "Si 0 -0.007 3.637", "Si -3.648 0.024 0", "Si 3.648 0.024 0", "Si 0 -4.457 0", "Zr 1.842 -2.142 -3.675", "Zr -1.842 -2.142 -3.675", "Zr 1.842 -2.142 3.675", "Zr -1.842 -2.142 3.675", "Zr -3.72 2.173 1.839", "Zr -3.72 2.173 -1.839", "Zr 3.72 2.173 -1.839", "Zr 3.72 2.173 1.839"]}}, "run_times": ["r²SCAN relaxation of the perfect crystal in our DFT code (6 atoms): 23 s on 8 vCPUs (AMD EPYC).", "r²SCAN relaxations from several starts, without symmetry, in our DFT code, 5 runs (72 to 73 atoms): 537 to 2,363 s each on 16 vCPUs (AMD EPYC, Intel Xeon, Intel Xeon 6975P-C, Intel Xeon Platinum 8488C).", "r²SCAN search for lower electronic states in our DFT code, 4 runs (72 to 73 atoms): 681 to 1,168 s each on 16 vCPUs (AMD EPYC 9755, Intel Xeon, Intel Xeon 6975P-C).", "PBEsol stresses of the perfect crystal, for its volume, in our DFT code (6 atoms): 41 s on 8 vCPUs (AMD EPYC).", "PBEsol search for lower electronic states in our DFT code, 4 runs (72 to 73 atoms): 190 to 690 s each on 16 vCPUs (AMD EPYC, Intel Xeon, Intel Xeon 6975P-C).", "RPBE stresses of the perfect crystal, for its volume, in our DFT code (6 atoms): 40 s on 8 vCPUs (AMD EPYC).", "RPBE search for lower electronic states in our DFT code, 4 runs (72 to 73 atoms): 184 to 549 s each on 16 vCPUs (AMD EPYC, Intel Xeon).", "r²SCAN relaxation in our DFT code, in which at least one calculation stopped for want of memory, 3 runs: 189 to 283 s each on 16 vCPUs (AMD EPYC, Intel Xeon 6975P-C).", "r²SCAN relaxation in our DFT code, 3 runs (216 to 217 atoms): 31 to 43 s each on one H100.", "r²SCAN residual resistivity in our DFT code, in which at least one calculation stopped for want of memory, 2 runs: 78 to 668 s each on 16 vCPUs (AMD EPYC, Intel Xeon 6975P-C).", "r²SCAN residual resistivity in our DFT code, 2 runs (216 to 217 atoms): 41 to 49 s each on one H100.", "PBEsol residual resistivity in our DFT code, 3 runs (216 to 217 atoms): 415 to 550 s each on 16 vCPUs (AMD EPYC).", "RPBE residual resistivity in our DFT code, 2 runs (216 to 217 atoms): 1,162 to 1,238 s each on 16 vCPUs (AMD EPYC 9755, Intel Xeon).", "LAK stresses of the perfect crystal, for its volume, in our DFT code (6 atoms): 53 s on 8 vCPUs (AMD EPYC).", "LAK residual resistivity in our DFT code, in which at least one calculation stopped for want of memory, 3 runs: 133 to 287 s each on 16 vCPUs (AMD EPYC, Intel Xeon 6975P-C).", "LAK residual resistivity in our DFT code, 3 runs (216 to 217 atoms): 31 to 41 s each on one H100.", "r²SCAN residual resistivity in our DFT code, 9 runs (72 to 216 atoms): 157 to 1,115 s each on 16 vCPUs (AMD EPYC, Intel Xeon, Intel Xeon 6975P-C).", "r²SCAN single point on the perfect supercell in our DFT code, 2 runs (72 to 216 atoms): 11 to 47 s each on 16 vCPUs (AMD EPYC).", "PBEsol single point on the perfect supercell in our DFT code (216 atoms): 28 s on 16 vCPUs (AMD EPYC).", "RPBE single point on the perfect supercell in our DFT code (216 atoms): 35 s on 16 vCPUs (AMD EPYC).", "r²SCAN stresses of the perfect crystal, for its volume, in our DFT code (6 atoms): 48 s on 8 vCPUs (AMD EPYC).", "PBEsol residual resistivity in our DFT code, in which at least one calculation stopped for want of memory: 164 s on 16 vCPUs (AMD EPYC 9755).", "PBEsol residual resistivity in our DFT code (216 atoms): 34 s on one H100.", "RPBE residual resistivity in our DFT code, in which at least one calculation stopped for want of memory, 2 runs: 80 to 245 s each on 16 vCPUs (AMD EPYC).", "RPBE residual resistivity in our DFT code, 2 runs (216 atoms): 36 to 37 s each on one H100.", "r²SCAN relaxation in our DFT code, 4 runs (216 atoms): 497 to 1,505 s each on 16 vCPUs (AMD EPYC, AMD EPYC 9755, Intel Xeon).", "LAK residual resistivity in our DFT code (216 atoms): 398 s on 16 vCPUs (AMD EPYC)."]}